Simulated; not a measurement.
{"formula": "InAlAs2", "space_group": "P-4m2", "property": "pair of antisites", "of": {"defect": "Al and In on each other's sites", "charge": 0}, "method": {"name": "r²SCAN+rVV10 supercell, relaxed in a fixed cell", "program": "dft", "known_error": "It wasn't checked against measurement; in seven tests a larger cell changed it by up to 0.34 eV, and may change it by more where the two atoms aren't neighbours or leave their sites."}, "notes": ["Two nearby atoms of unlike elements, from among Al, As and In, were exchanged in a supercell of 64 atoms that repeats every 11.7 Å, and all atoms were relaxed in the fixed cell.", "Only the neutral defect was calculated, though in a crystal with a gap a charged one may cost less.", "The remaining notes are on the crystal's structure and ground state.", "The gap in r²SCAN+rVV10 is typically 20 to 30% too narrow, by our tests."], "caution": "Some of these results are doubtful; see the notes after them.", "structure": {"cell": {"a": 4.144, "c": 5.875}, "sites": [["In", "1a", 0, 0, 0], ["Al", "1c", 0.5, 0.5, 0.5], ["As", "2g", 0, 0.5, 0.2714]], "relaxed_in": "r²SCAN+rVV10", "starting_structure": "a calculated one, made by putting other elements into a structure from the Materials Project or the Crystallography Open Database and relaxing it with the learned potential PET-OMat"}, "values": {"energy_to_exchange_two_nearby_atoms_eV": -0.06}, "ground_state": {"method": "r²SCAN+rVV10", "program": "dft", "energy_above_hull_meV_per_atom": 12, "magnetic_order": "none"}, "notes_on_the_results": {"notes": ["The cheapest pair is Al–In (4.15 Å), whose exchange takes −0.06 eV. Since that is below zero, the crystal is lower with some atoms exchanged than in this order.", "The mean distance to the atoms that were nearest to each site goes from 2.47 to 2.63 Å with In on Al's site (4 As) and from 2.61 to 2.46 Å with Al on In's site (4 As).", "The crystal's gap in r²SCAN+rVV10 is 1.24 eV, and the swap leaves no level deep in it, and no free electrons or holes.", "A learned potential (PET-OMat) gave DFT its first guess, and found no other low minimum by pushing the atoms around this pair, leaving aside any in which it goes back. Further pairs were relaxed only with that potential, which puts As–In (2.61 Å) and Al–As (2.47 Å) higher, though it can misrank them.", "The remaining notes are on the crystal's structure and ground state.", "Another structure of this formula, one from Alexandria in space group I-42d, lies 12 meV per atom below the crystal."]}, "run_times": {"this_property": ["The learned potential PET-OMat, relaxations of a supercell with an antisite pair (64 atoms, 3 defect positions): 34 s on 16 vCPUs (AMD EPYC).", "r²SCAN+rVV10 relaxation in a fixed cell, 2 runs (64 atoms, 4 k-points, 4 steps): 63 to 68 s each on 4 vCPUs (AMD EPYC 9R45).", "r²SCAN+rVV10 single point, 3 runs (64 atoms): from 29 s (4 k-points, spin-polarised) to 84 s (3×3×3 k-mesh) on 16 vCPUs (AMD EPYC), summing to 2.5 min.", "r²SCAN+rVV10 single point, 2 runs (4 atoms): 8 s (432 k-points) and 8 s (64 k-points) on 4 vCPUs.", "Together these used 59 vCPU-minutes.", "Its runs, timed or not, include those on the perfect crystal."]}}